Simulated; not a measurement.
{"formula": "SrHfO3", "space_group": "Pnma", "property": "relaxed structure and ground state", "method": {"name": "revPBE", "program": "dft", "in_general": "The crystal is relaxed with density functional theory in a plane-wave PAW code, using revPBE, a GGA functional, with spin. DFT starts from a learned potential's guess (PET-MAD or PET-OMat) where that lies near the starting structure, and from the starting structure too where the guess goes far. A few collinear magnetic orders are tried wherever a moment survives, and the relaxation keeps the starting symmetry unless such an order lowers it. All this is at 0 K, for perfectly ordered crystals, without zero-point energy, spin–orbit coupling, a Hubbard U or long-range dispersion forces."}, "values": {"volume_Å3_per_atom": 14.23, "density_g_per_cm3": 7.33, "formation_energy_eV_per_atom": -3.166, "band_gap_eV": 4.22, "least_direct_gap_eV": 4.24, "magnetic_order": "none"}, "structure": {"cell": {"a": 5.883, "b": 8.277, "c": 5.844}, "sites": [["Sr", "4c", 0.0259, 0.25, 0.4942], ["Hf", "4a", 0, 0, 0], ["O", "4c", 0.4844, 0.25, 0.5696], ["O", "8d", 0.2184, 0.5366, 0.7182]], "relaxed_in": "revPBE", "starting_structure": "a calculated one from the Materials Project", "before_relaxation": {"space_group": "Pnma", "cell": {"a": 5.777, "b": 8.141, "c": 5.761}, "sites": [["Sr", "4c", 0.0244, 0.25, 0.4948], ["Hf", "4a", 0, 0, 0], ["O", "4c", 0.4866, 0.25, 0.5663], ["O", "8d", 0.2193, 0.5348, 0.7193]]}}, "notes_on_the_results": {"notes": ["Relaxed SrHfO₃: space group Pnma, 20 atoms in the primitive cell, 14.23 Å³ per atom, 7.33 g/cm³", "Neighbours: Sr has 10 O at 2.56 to 3.30 Å [2 more O at 3.42 Å]. Hf has 6 O at 2.11 Å [HfO₆ octahedron]. O1 has 2 Hf at 2.11 Å (157° apart) and 4 Sr (2 at 2.56 to 2.73 and 2 at 3.22 to 3.30 Å). O2 has 2 Hf at 2.11 Å (158° apart) and 3 Sr (1 at 2.59, 1 at 2.83 and 1 at 2.94 Å). The shortest Sr–Hf distance is 3.47 Å.", "Formation energy: −3.166 eV per atom, from fcc Sr (space group Fm-3m, ferromagnetic in revPBE, unlike the real metal), hcp Hf (space group P6_3/mmc) and O₂ molecules.", "Magnetism: no moments survive from a start with parallel spins.", "Band gap (revPBE): 4.22 eV, indirect, from a point near k = (0.47, 0.08, 0.47) to Γ. The least direct gap is 4.24 eV, at Γ. Here k is in the reciprocal axes of the conventional cell."]}, "run_times": {"this_calculation": ["revPBE single point, 2 runs (20 atoms): 12 s (36 k-points, spin-polarised) and 17 s (150 k-points) on 4 vCPUs (AMD EPYC).", "revPBE relaxation (20 atoms, 36 k-points, 6 steps): 15 s on 4 vCPUs (AMD EPYC).", "revPBE single point with band energies (20 atoms, 36 k-points, bands at 73 k-points): 10 s on 16 vCPUs (Intel Xeon).", "revPBE single point with band energies (20 atoms, 36 k-points, bands at 15 k-points): 11 s on 4 vCPUs (AMD EPYC).", "Together these used 6.3 vCPU-minutes."]}}